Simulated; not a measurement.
{"formula": "BaScS2F", "space_group": "P4/mmm", "property": "electric field gradients and quadrupole couplings", "method": {"name": "r²SCAN", "program": "dft", "known_error": "In our tests on 74 crystals, 83 quadrupole couplings of various elements lay typically 10% from the measured ones, and within 25% four times in five, though small ones can be far off."}, "notes": ["The gradients are for atoms at rest. Vzz is the tensor's principal value of largest size. A coupling is the size of eQVzz/h, for the isotope's tabulated quadrupole moment Q (Stone, IAEA, INDC(NDS)-0833, 2021).", "The remaining notes are on the crystal's structure and ground state.", "The gap in r²SCAN is typically 20 to 30% too narrow, by our tests."], "structure": {"cell": {"a": 5.106, "c": 4.153}, "sites": [["Ba", "1a", 0, 0, 0], ["Sc", "1d", 0.5, 0.5, 0.5], ["S", "2e", 0, 0.5, 0.5], ["F", "1c", 0.5, 0.5, 0]], "relaxed_in": "r²SCAN", "starting_structure": "a calculated one from the Alexandria database"}, "values": {"sites": {"Ba": {"Vzz_1e21_V_per_m2": -1.15, "asymmetry": 0.0, "isotope": "137Ba", "quadrupole_coupling_size_MHz": 6.59, "highest_NQR_line_MHz": 3.29}, "Sc": {"Vzz_1e21_V_per_m2": -0.6, "asymmetry": 0.0, "Vzz_axis": "along c (towards a neighbouring F)", "isotope": "45Sc", "quadrupole_coupling_size_MHz": 3.19, "highest_NQR_line_MHz": 0.684}, "S": {"Vzz_1e21_V_per_m2": 1.85, "asymmetry": 0.45, "isotope": "33S", "quadrupole_coupling_size_MHz": 3.1, "highest_NQR_line_MHz": 1.6}, "F": {"Vzz_1e21_V_per_m2": 5.43, "asymmetry": 0.0}}}, "ground_state": {"method": "r²SCAN", "program": "dft", "energy_above_hull_meV_per_atom": 0, "magnetic_order": "none"}, "run_times": {"this_property": ["r²SCAN single point with electric field gradients (5 atoms, 350 k-points): 6 s on 4 vCPUs (AMD EPYC)."]}}